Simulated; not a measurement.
{"formula": "Ba2SrIr", "space_group": "Cmcm", "property": "plasma frequency and Fermi velocity", "method": {"name": "r²SCAN+rVV10", "program": "The DFT code and BoltzTraP2 26.3.1", "known_error": "In our tests on 28 metals, its plasma frequencies missed the measured ones by 13% in the median and were mostly too high, most of all in the magnets Fe and FeSn, at 1.7 and 2.6 times the measured."}, "notes": ["BoltzTraP2 interpolated the bands from 308 irreducible k-points. The sums over the Fermi surface are at 300 K, without spin–orbit coupling. The plasma frequency is Drude's, unscreened. All electrons are taken to have one mean free path λ, which isn't calculated. Correlations that make electrons heavier are left out.", "These are the figures of the magnetic order that is given, and can change much with that order."], "caution": "The crystal's structure or ground state is in some doubt; see the notes after the results.", "structure": {"cell": {"a": 4.306, "b": 14.417, "c": 10.101}, "sites": [["Ba", "8f", 0, 0.1525, 0.0735], ["Sr", "4c", 0, 0.4069, 0.25], ["Ir", "4c", 0, 0.7604, 0.25]], "relaxed_in": "r²SCAN+rVV10", "starting_structure": "a calculated one from the Alexandria database"}, "values": {"plasma_frequency_eV": 2.43, "rms_fermi_velocity_1e5_m_per_s": 3.76, "resistivity_times_mean_free_path_1e-16_ohm_m2": 32.5, "lowest_plasma_frequency_eV": 1.74, "highest_plasma_frequency_eV": 3.14, "resistivity_times_mean_free_path_along_best_axis_1e-16_ohm_m2": 19.7, "resistivity_times_mean_free_path_along_worst_axis_1e-16_ohm_m2": 64.1, "spin_polarisation_of_current_percent": 5}, "ground_state": {"method": "r²SCAN+rVV10", "program": "dft", "energy_above_hull_meV_per_atom": 62, "magnetic_order": "ferromagnetic", "kind_of_order_is_decided_in_this_method": false}, "notes_on_the_results": {"notes": ["The plasma frequency is 3.14 eV along a, 2.19 along c and 1.74 along b, with a root mean square of 2.43.", "The resistivity times λ is 19.7 × 10⁻¹⁶ Ω m² along a, 38.6 along c and 64.1 along b, with a harmonic mean of 32.5.", "The mean plasma frequency is 1.76 eV for the majority spin and 1.68 eV for the minority spin, which add in squares. In these sums the two spins have 0.30 and 0.33 states per eV and atom, with root-mean-square velocities of 3.94 and 3.59 × 10⁵ m/s. With one relaxation time, the current's spin polarisation is 5%, in favour of the majority spin.", "The remaining notes are on the crystal's structure and ground state.", "Another structure of this formula, one from Alexandria in space group Immm, lies 32 meV per atom below the crystal.", "The magnetic order is undecided, since no order with opposed spins was tried. DFT often gives a metal weak moments that the real one lacks, so this one's may not be real."]}, "run_times": {"this_property": ["r²SCAN+rVV10 single point with band energies, 5 runs (8 atoms, 288 k-points, spin-polarised): from 33 s to 1.8 min (both of those: bands at 320 k-points) on 16 vCPUs, summing to 4.7 min.", "BoltzTraP2, band interpolation and Boltzmann transport, 3 runs (8 atoms): from 3 s (10 bands, 144 irreducible k-points) to 5 s (11 bands, 308 irreducible k-points) on 4 vCPUs (AMD EPYC), summing to 12 s.", "Together these used 75 vCPU-minutes."]}}